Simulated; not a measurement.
{"formula": "AgSbS2", "space_group": "C2/c", "property": "point defect", "of": {"defect": "S on Sb's site"}, "method": {"name": "HSE06 supercell at one k-point, with the atoms held where r²SCAN left them after a search in PBEsol, and corrected for its size", "program": "VASP 6.6.1, with our DFT code for the band gap and the permittivities, and pydefect 0.10.1 for the correction", "known_error": "This sort of defect wasn't checked systematically, but donors' levels deeper than 0.1 eV were 0.3 eV from measured ones on average, and anion vacancies' 0.5 eV."}, "notes": ["Charges from +1 to −1 were calculated, in a supercell of 80 atoms whose images lie 12.8 Å apart. There, at one mean-value k-point, away from Γ, VASP relaxed ten defect structures with PBEsol, and then, with r²SCAN, the best at each charge that the defect held. A relaxation stops, often at its first step in the second functional, once it is predicted to gain under 4 meV more in the first or 8 meV in the second, and that gain is counted. One that runs out of steps may have up to 50 meV left. The size correction (after Kumagai and Oba) uses a static permittivity of 11 to 21 by axis.", "Only the nearest neighbours are listed, so longer bonds may be left out.", "The remaining notes are on the crystal's structure and ground state.", "r²SCAN puts Cu's and Ag's filled d levels too high, so such a compound's gap is typically 0.6 to 1.1 eV too narrow, and can close."], "caution": "The crystal's structure or ground state is in some doubt; see the notes after the results.", "values": {"host_band_gap_eV": 2.12, "stable_charges": [1, -1], "further_charges_may_be_stable": true, "transition_levels": [{"charges": "+1/-1", "above_valence_band_eV": 0.82, "below_conduction_band_eV": 1.3}]}, "structure": {"cell": {"a": 12.796, "b": 4.627, "c": 13.274, "beta": 98.65}, "sites": [["Ag", "4a", 0, 0, 0], ["Ag", "4e", 0, 0.4918, 0.25], ["Sb", "8f", 0.2451, 0.0244, 0.8722], ["S", "8f", 0.1087, 0.3075, 0.4142], ["S", "8f", 0.1439, 0.1522, 0.699]], "relaxed_in": "r²SCAN", "starting_structure": "a measured one from the Crystallography Open Database"}, "ground_state": {"method": "r²SCAN", "program": "our DFT code", "energy_above_hull_meV_per_atom": 0, "magnetic_order": "none"}, "notes_on_the_results": {"notes": ["VASP then ran HSE06 on four of the defect's structures and on the perfect cell, with the atoms held. Those are the states that were stable in r²SCAN or might become so, and the hybrid hasn't tested any other charge. The valence-band top is the perfect cell's highest level, moved by r²SCAN's step from its k-point to the true top, and the gap of 2.1 eV is HSE06's by our DFT code. These values leave out spin–orbit coupling, which narrows the ground state's gap by 0.03 eV.", "As the Fermi level rises through the gap, the defect's charge goes from +1 to −1. (+1/−1) lies 0.82 eV above the valence-band top and 1.30 eV below the conduction-band bottom. It takes more than one electron at once, but there the charge 0 lies 0.08 eV higher, so near that a negative U isn't shown.", "Counting from the valence-band top, the study from r²SCAN's energies, in the same gap, has (+1/0) at 0.78 eV; (0/−1) at 0.85 eV.", "At a charge of +1, it has 3 S at 2.03 to 2.21 Å, where Sb had 3 S at 2.45 to 2.53 Å, and lies 0.5 Å off the site. At a charge of −1, it has 2 S at 2.06 to 2.12 Å, where Sb had 3 S at 2.45 to 2.53 Å (of which 1 S is now 3.58 Å away), and lies 0.4 Å off the site, and one S atom has moved 1.0 Å away from the defect's site.", "The remaining notes are on the crystal's structure and ground state.", "Learned potentials relaxed some other structures of this formula and put them higher, and DFT didn't calculate them, so one may still be lower."]}, "run_times": {"this_property": ["Our DFT code, r²SCAN single point (16 atoms, 30 k-points): 12 s on 4 vCPUs (AMD EPYC).", "Our DFT code, HSE06 single point with band energies (16 atoms, 30 k-points, bands at 4 k-points): 2.3 min on 16 vCPUs (AMD EPYC).", "Our DFT code, r²SCAN single point with band energies (16 atoms, 60 k-points, bands at 4 k-points): 20 s on 4 vCPUs (AMD EPYC).", "Our DFT code, r²SCAN DFPT Γ-point phonons, permittivity and Born charges with their ground state (16 atoms, 40 k-points, further k-points of its own for the field's response): 3.3 min on 16 vCPUs (AMD EPYC).", "pydefect, finite-size charge corrections, 18 runs: 2 to 4 s each on 4 vCPUs, summing to 48 s.", "Its runs, timed or not, include those on the perfect crystal, and the semilocal search for the defect's structures."]}}